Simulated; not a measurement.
{"formula": "ZnMnTe2", "space_group": "P-4m2", "property": "effective masses", "method": {"name": "r²SCAN+rVV10 without spin–orbit coupling or phonons, as the bare bands' conductivity masses, averaged over each edge's carriers at 300 K", "program": "The DFT code and BoltzTraP2 26.3.1", "known_error": "We have no test on magnets, whose masses depend strongly on the functional."}, "notes": ["A carrier's mass is the harmonic mean over directions.", "The distance to the next band is the least at one k-point, among the states within 0.1 eV of the edge.", "Spin–orbit coupling on its heavy atoms can change the masses markedly.", "The moments are held in their order, which a real crystal may have lost at 300 K. Another order, even of nearly the same energy, can halve or double a heavy mass.", "The remaining notes are on the crystal's structure and ground state.", "Without a U, the gap in r²SCAN+rVV10 of a compound with moments on an open d shell can be several times too narrow.", "With spin–orbit coupling a gap in r²SCAN+rVV10 is usually too narrow, so it needn't be nearer the real one than the gap without.", "r²SCAN+rVV10 can choose the wrong magnetic order, or give one to a crystal that really has none."], "caution": "Some of these results are doubtful; see the notes after them.", "values": {"electron_mass_mₑ": 0.68, "electron_masses_by_direction_mₑ": {"in the ab plane": 0.92, "along c": 0.45}, "electron_density_of_states_mass_mₑ": 0.67, "effective_density_of_conduction_states_at_300_K_per_cm3": 1.4e+19, "distance_to_the_next_conduction_band_of_its_spin_eV": 0.39, "hole_mass_mₑ": 1.2, "hole_masses_by_direction_mₑ": {"in the ab plane": 1.2, "along c": 1.2}, "hole_density_of_states_mass_mₑ": 2.7, "effective_density_of_valence_states_at_300_K_per_cm3": 1.1e+20, "distance_to_the_next_valence_band_of_its_spin_eV": 0.0}, "structure": {"cell": {"a": 4.34, "c": 6.246}, "sites": [["Zn", "1a", 0, 0, 0], ["Mn", "1c", 0.5, 0.5, 0.5], ["Te", "2g", 0, 0.5, 0.2419]], "relaxed_in": "r²SCAN+rVV10", "starting_structure": "a calculated one from the Materials Project"}, "ground_state": {"method": "r²SCAN+rVV10", "program": "dft", "energy_above_hull_meV_per_atom": 21, "magnetic_order": "antiferromagnetic"}, "notes_on_the_results": {"notes": ["HSE06 puts a band edge in another valley, so the masses may differ from these.", "The magnetic cell is twice as large as the crystal's primitive cell. That folds the bands, so the next band can be the same one, brought from another wavevector."]}, "run_times": {"this_property": ["r²SCAN+rVV10 single point with band energies, 6 runs (8 atoms, 144 k-points, spin-polarised): from 12 s (bands at 30 k-points) to 34 s (bands at 320 k-points) on 16 vCPUs (AMD EPYC), summing to 2.7 min.", "BoltzTraP2, band interpolation and Boltzmann transport (8 atoms, 10 bands, 608 irreducible k-points): 24 s on 4 vCPUs (AMD EPYC).", "Together these used 45 vCPU-minutes."]}}